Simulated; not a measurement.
{"formula": "LaBr3", "space_group": "P6_3/m", "property": "the band gap in LAK, TASK, mTASK or HLE17, semilocal stand-ins for a hybrid", "method": {"name": "a meta-GGA made for gaps, starting from the crystal as relaxed in r²SCAN+rVV10", "program": "VASP 6.6.1", "settings": {"functional": "LAK"}, "run_in": "LAK", "in_general": "Each meta-GGA is self-consistent on the ground state's structure and magnetic order, without spin–orbit coupling. In our tests against measured gaps, mean errors for s–p semiconductors and wide-gap insulators were: TASK +0.1 and −0.5 eV, mTASK +0.4 and +0.5, LAK −0.2 and −2.4, HLE17 −0.3 and −1.7, and r²SCAN −0.6 and −2.5. All were low for oxides with empty d shells, and TASK averaged −0.7 in oxides and fluorides. VASP gives the levels, and our own scripts find the band edges. Any check in GPAW calls Libxc through a wrapper of our own for LAK and HLE17, and makes some of its PAW files afresh."}, "values": {"band_gap_in_LAK_in_eV": 3.88, "excess_of_the_least_direct_gap_over_the_band_gap_in_LAK_in_eV": 0}, "structure": {"cell": {"a": 7.964, "c": 4.509}, "sites": [["La", "2c", "1/3", "2/3", 0.25], ["Br", "6h", 0.3841, 0.086, 0.25]], "relaxed_in": "r²SCAN+rVV10", "starting_structure": "a measured one from the Crystallography Open Database"}, "notes_on_the_results": {"notes": ["Band gap in LAK, by VASP, on the structure that r²SCAN+rVV10 gave: 3.88 eV, direct, at Γ.", "Band gap in r²SCAN+rVV10 itself, by our DFT code in the ground state: 3.61 eV, direct, at Γ."]}, "run_times": {"this_calculation": ["VASP, LAK ground state and band-edge search (8 atoms, 45 k-points): 3.1 min on 16 vCPUs (Intel Xeon)."]}}